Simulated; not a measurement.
{"material": "amorphous Ta₇₄Si₂₆ oxide", "nominal_atomic_percent": {"O": 70.33, "Si": 7.72, "Ta": 21.96}, "how_its_cells_were_made": "The learned potential PET-MAD-S 1.6 cooled 6 melts of about 100 atoms (starting temperature 4300 to 4500 K) at 95 to 99 K/ps, with its pressure corrected to DFT's, to 45% of their starting temperature, and then to 300 K in a few ps. VASP, in r²SCAN+rVV10 without spin, then relaxed each glass's atoms and volume at 0 K. Springs kept the hot anions from pairing. So fast a quench leaves more disorder than a real glass has, and the composition may really crystallise or unmix.", "cell": "Number 4 of 6. One cell's values scatter about the glass's.", "atoms_in_the_cell": {"O": 71, "Si": 8, "Ta": 22}, "structure": {"method": "A learned potential's quench, last relaxed in r²SCAN+rVV10 by our DFT code.", "cubic_cell_side_angstrom": 11.3, "positions_angstrom": {"O": [[0.41, 3.22, 3.9], [8.4, 11.04, 3.0], [6.69, 4.83, 2.33], [9.73, 9.04, 8.35], [2.27, 6.76, 5.7], [5.92, 9.13, 5.51], [8.26, 7.46, 5.97], [5.08, 9.85, 7.94], [11.1, 0.32, 2.51], [4.99, 0.37, 10.01], [1.36, 2.44, 8.8], [5.31, 2.32, 2.74], [5.94, 3.7, 9.45], [7.97, 3.17, 7.75], [7.49, 0.46, 9.95], [4.37, 0.65, 6.14], [0.55, 10.13, 4.52], [11.17, 7.33, 4.55], [6.52, 7.8, 7.86], [7.17, 2.68, 0.26], [7.74, 7.63, 3.29], [7.86, 6.12, 9.45], [2.72, 11.21, 8.56], [5.1, 6.24, 10.02], [9.95, 8.98, 3.07], [2.23, 4.23, 7.07], [9.43, 5.59, 4.02], [9.51, 0.62, 5.39], [3.65, 7.62, 8.16], [7.09, 5.16, 6.48], [9.09, 3.06, 2.49], [3.3, 4.48, 9.35], [10.21, 7.1, 10.17], [9.53, 9.43, 5.38], [4.6, 5.57, 6.76], [3.04, 2.54, 4.37], [9.03, 3.14, 5.4], [0.98, 8.96, 9.6], [2.15, 7.67, 3.27], [3.84, 2.3, 8.16], [6.73, 1.37, 5.14], [9.13, 2.62, 9.93], [7.6, 10.16, 7.11], [0.59, 8.5, 6.88], [0.11, 9.13, 0.92], [8.97, 0.82, 7.79], [7.08, 6.86, 0.81], [1.86, 7.09, 0.54], [5.22, 8.51, 2.83], [9.72, 7.11, 1.38], [6.24, 9.29, 10.22], [2.19, 10.65, 0.85], [0.0, 11.19, 7.49], [6.36, 1.34, 7.81], [3.08, 9.3, 5.07], [4.59, 4.11, 0.31], [4.7, 0.05, 3.64], [9.02, 0.86, 0.8], [4.37, 6.35, 1.85], [8.8, 9.56, 0.81], [5.72, 6.09, 4.37], [2.05, 2.0, 2.09], [0.45, 0.34, 10.57], [9.87, 6.35, 7.62], [6.59, 10.98, 0.92], [11.25, 2.46, 0.61], [1.27, 6.38, 8.47], [2.22, 4.59, 2.71], [3.64, 8.71, 10.67], [9.13, 4.65, 0.35], [5.37, 3.57, 5.25]], "Si": [[5.66, 5.1, 5.65], [6.32, 9.23, 7.07], [6.29, 10.88, 10.6], [4.77, 4.64, 10.06], [8.14, 10.94, 1.41], [2.64, 3.34, 8.33], [1.96, 3.09, 3.32], [9.99, 8.68, 1.47]], "Ta": [[9.51, 10.38, 7.12], [4.57, 0.55, 8.05], [1.27, 8.47, 5.15], [4.9, 8.06, 9.48], [9.89, 3.81, 3.95], [4.67, 9.62, 4.21], [10.08, 10.79, 4.0], [5.94, 3.44, 1.44], [6.2, 6.79, 2.58], [2.57, 6.36, 2.12], [4.87, 1.8, 4.63], [7.32, 2.3, 9.36], [11.12, 7.55, 8.56], [9.27, 7.54, 4.41], [9.42, 2.67, 0.49], [2.81, 6.09, 7.27], [0.95, 0.8, 1.17], [1.05, 0.57, 8.84], [8.71, 6.35, 11.2], [8.03, 1.8, 6.44], [7.98, 6.4, 7.56], [1.77, 8.96, 11.25]]}}, "density": {"method": "The volume that VASP's r²SCAN+rVV10 gave after the learned potential's quench.", "known_error": "It was 4% from the measured density (root mean square) in 45 oxide glasses and dense films.", "g_per_cm3": 6.15}, "thermal_conductivity": {"method": "Calculated by the harmonic theory of Allen and Feldman, in r²SCAN+rVV10 without spin, by our plane-wave PAW DFT code. That relaxed the cell's atoms again at its volume, to 0.003 eV/Å, and found its force constants by perturbation theory, at 500 eV and Γ. They were interpolated to 4×4×4 wavevectors, with the long-ranged forces of the Born charges. A mode's diffusivity sums its couplings to the others by the heat flux, and we gave that sum's delta function a Gaussian's standard deviation of 1.2 meV, which is four spacings of the lower half of the modes. The modes have Bose–Einstein statistics, and the structure is frozen at every temperature. Anharmonicity, the long free paths of sound waves, any electrons' heat and a film's interfaces are left out.", "known_error": "It usually reads low, and it failed its check on films. For about 55 bulk oxide glasses at room temperature, it gave a median 0.8 of the measured value, and 0.65 to 1.1 for eight in ten. About a quarter of those were measured as diffusivities, which we multiplied by our own heat capacities. For 19 oxide and nitride films the median was 0.8 too, but that range was 0.5 to 1.6, and it predicted the changes between one laboratory's films no better than assuming none. In–Zn and In–Ga–Zn oxides read 0.45 to 0.75, and no oxide of Hf or Zr could be checked. Other temperatures are nearly unchecked, and the cold values can be much lower still, as Si₃N₄'s was at 100 K.", "at_300_k_w_per_m_k": 0.623, "along_x_y_and_z_at_300_k_w_per_m_k": [0.621, 0.65, 0.598], "by_temperature_w_per_m_k": {"100 K": 0.341, "150 K": 0.447, "200 K": 0.521, "250 K": 0.578, "300 K": 0.623, "400 K": 0.686, "500 K": 0.726, "600 K": 0.752}}, "dielectric_response": {"method": "Perturbation theory in r²SCAN+rVV10 by our DFT code, on a shifted 2×2×2 mesh, with the ions' part from the harmonic modes at Γ. One soft mode can dominate that part in a cell.", "known_error": "These weren't themselves checked against measurements. In 356 oxide cells both constants were a median 2% above those of a method in VASP, whose static constant erred by about 25% against measured oxides. That one was 1.6 to 1.8 times too high for five of nine films with much La or Zr, and only 0.4 to 0.6 of the four highest measured constants, those of Nb₂O₅, SrTa₂O₆, LaLuO₃ and a bismuth borate.", "electronic_dielectric_constant": 3.69, "static_dielectric_constant": 12.8, "mean_born_charges_e": {"O": -2.29, "Si": 3.9, "Ta": 5.98}}, "run_times": ["r²SCAN+rVV10 relaxation, perturbation theory with a field and Allen–Feldman sums in our DFT code (101 atoms): 593 s on 16 vCPUs (AMD EPYC)."]}